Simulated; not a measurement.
{"formula": "Cs3RbRu2O8", "space_group": "P-3m1", "property": "magnetic ordering temperature, exchange couplings and magnons", "method": {"name": "r²SCAN fit to collinear orders' energies, with a classical Monte Carlo", "program": "The DFT code and UppASD 6.0.2", "known_error": "On insulators in our tests, it came within a quarter of the measured ordering temperature for 8 of 17, and was mostly too high."}, "notes": ["These values belong to the calculated collinear order, which may well not be the real one, and another order would have others.", "The couplings are from the energies of collinear orders, with the relaxed crystal held. 13 runs were made, in cells of up to 28 atoms. The k-meshes have 18 to 36 points.", "The model leaves out anisotropy, which can hold a collinear order against a small gain.", "The Curie–Weiss temperature is much rougher than an ordering temperature, and can have the wrong sign where couplings compete.", "A coupling's neighbours are the number of such pairs that an atom of its first site has, on average.", "With the same couplings, quantum spins S would have mean-field and Curie–Weiss temperatures (S + 1)/S times as large as these classical ones.", "The remaining notes are on the crystal's structure and ground state.", "r²SCAN can choose the wrong magnetic order, or give one to a crystal that really has none."], "caution": "Some of these results are doubtful; see the notes after them.", "values": {"neel_temperature_K": null, "mean_field_temperature_K": null, "curie_weiss_temperature_K": -15, "model_keeps_the_order": false, "magnon_bandwidth_meV": null, "mean_spins_with_what_they_induce_μB": {"Ru": 2.0}, "chief_couplings": [{"pair": "Ru–Ru", "distance_Å": 5.14, "neighbours": 3, "spins": "67% opposed", "J_meV": -0.24}, {"pair": "Ru–Ru", "distance_Å": 6.22, "neighbours": 3, "spins": "33% opposed", "J_meV": -0.13}, {"pair": "Ru–Ru", "distance_Å": 6.5, "neighbours": 6, "spins": "67% opposed", "J_meV": -0.38}, {"pair": "Ru–Ru", "distance_Å": 8.28, "neighbours": 3, "spins": "parallel", "J_meV": -0.06}, {"pair": "Ru–Ru", "distance_Å": 8.47, "neighbours": 2, "spins": "opposed", "J_meV": -0.07}, {"pair": "Ru–Ru", "distance_Å": 9.0, "neighbours": 3, "spins": "opposed", "J_meV": -0.04}]}, "structure": {"cell": {"a": 6.5, "c": 8.474}, "sites": [["Cs", "1a", 0, 0, 0], ["Cs", "2d", "1/3", "2/3", 0.3394], ["Rb", "1b", 0, 0, 0.5], ["Ru", "2d", "1/3", "2/3", 0.793], ["O", "2d", "1/3", "2/3", 0.9991], ["O", "6i", 0.1874, 0.8126, 0.712]], "relaxed_in": "r²SCAN", "starting_structure": "a calculated one from the Alexandria database"}, "ground_state": {"method": "r²SCAN", "program": "dft", "energy_above_hull_meV_per_atom": 3, "magnetic_order": "antiferromagnetic"}, "notes_on_the_results": {"notes": ["They are fitted to E = −Σ J e·e over pairs of unit vectors, so a positive J favours parallel spins. There are 6 couplings, out to 9.0 Å, which take in those of longer bonds. The fit misses the energies by 0.00 meV per spin, where those energies span 2.4 meV per spin.", "All of one atom's couplings add up to: Ru +0.94 meV. In such a sum each counts as positive where it favours this order. In the model, parallel spins lie 2.4 meV per spin above this order, with the structure held.", "Cooled in UppASD, the model ends in a spiral or canted state, 0.17 meV per spin below this order. That gain is 26.5% of the cooled state's energy. In that state the Ru–Ru pairs at 6.50 Å that are parallel in this order have a mean cosine of −0.50, and the Ru–Ru pairs at 6.50 Å that are opposed in this order have a mean cosine of −0.49.", "In a classical Monte Carlo (UppASD) the cooled state orders at 2.2 K, against 5.0 K in mean field. Since that state isn't the collinear order that was calculated, neither of its temperatures is given as a value.", "The remaining notes are on the crystal's structure and ground state.", "Without a U, the gap in r²SCAN of a compound with moments on an open d shell can be several times too narrow.", "The ground state leaves out spin–orbit coupling, which is strong on Ru, and can change or remove the moments, and with them the order and any gap."]}, "run_times": {"this_property": ["r²SCAN single point, 11 runs (28 atoms, spin-polarised): from 7 s (36 k-points) to 26 s (18 k-points) on 16 vCPUs, summing to 2.5 min.", "r²SCAN single point, 2 runs (14 atoms, 36 k-points, spin-polarised): 12 to 20 s each on 4 vCPUs (Intel Xeon).", "UppASD, classical Heisenberg Monte Carlo temperature scan with the model's ground state (4 spins and 40 couplings per cell, supercells of some thousands of spins): 39 s on 16 vCPUs (AMD EPYC).", "Together these used 53 vCPU-minutes."]}}